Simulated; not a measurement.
{"formula": "BaB4O7", "space_group": "Pmn2_1", "property": "spontaneous polarisation and its reversal", "method": {"name": "r²SCAN, by the Berry phase along a path from a relaxed non-polar structure, at 0 K", "program": "The DFT code, with our own scripts for that structure, the path, the branch and the barrier", "known_error": "No measurement tests this route's polarisation, but those of 22 ferroelectric phases were typically 28% from the measured ones in our tests."}, "notes": ["The polarisation by this route is the change from the reference, a non-polar structure halfway to the reversed crystal, on the one branch that the Berry phase follows over 7 points of a path from there to the crystal, which are interpolated and not relaxed. It is the charge that this route carries, and one that moves other atoms, or turns whole molecules, can give another size or the opposite sign.", "The reference was relaxed with its symmetry held, and is given with its own axes, origin and order of sites.", "The ideal field comes from the path's steepest slope of the energy against the polarisation, with the whole crystal turning over at once. Real crystals switch at far lower fields, by moving the walls between domains, if they don't break down first.", "Of four far references that were found, DFT was given only the nearest two.", "References were sought only in the crystal's primitive cell. An antipolar order that needs a larger cell wasn't tried, and could lie far lower, even below the crystal.", "The remaining notes are on the crystal's structure and ground state.", "The gap in r²SCAN is typically 20 to 30% too narrow, by our tests."], "caution": "Some of these results are doubtful; see the notes after them.", "values": {"spontaneous_polarisation_μC_per_cm2": null, "switching_barrier_upper_bound_meV_per_atom": 127, "polar_well_depth_upper_bound_meV_per_atom": 71.3, "ideal_switching_field_upper_bound_MV_per_cm": 395, "polarisation_by_this_route_μC_per_cm2": 24.0, "its_components_along_the_axes_μC_per_cm2": {"c": 24.0}, "quanta_between_branches_μC_per_cm2": {"c": 32.4}, "shifts_along_the_polarisation_Å": {"Ba": 0.18, "B1": 0.05, "B2": 0.17, "O1": 0.48, "O2": -0.28, "O3": 0.33, "O4": -0.29}, "reference_band_gap_eV": 4.78, "reference_energy_above_the_crystal_meV_per_atom": 107, "reference_structure": {"space_group": "Pmmn", "origin_choice": 2, "cell": {"a": 4.674, "b": 10.886, "c": 5.207}, "sites": [["Ba", "2a", 0.25, 0.25, 0.0807], ["B", "4e", 0.25, 0.0051, 0.7145], ["B", "4e", 0.25, 0.6259, 0.3423], ["O", "2b", 0.25, 0.75, 0.2489], ["O", "4e", 0.25, 0.6154, 0.6251], ["O", "8g", 0.0037, 0.0656, 0.7683]]}}, "structure": {"cell": {"a": 10.951, "b": 4.52, "c": 4.301}, "sites": [["Ba", "2a", 0, 0.2199, 0], ["B", "4b", 0.1232, 0.6752, 0.4689], ["B", "4b", 0.2481, 0.8219, -0.0026], ["O", "2a", 0, 0.7529, 0.5701], ["O", "4b", 0.1377, 0.7347, 0.1404], ["O", "4b", 0.1482, 0.3656, 0.5344], ["O", "4b", 0.2174, 0.8766, 0.6441]], "relaxed_in": "r²SCAN", "starting_structure": "a calculated one from the Alexandria database"}, "ground_state": {"method": "r²SCAN", "program": "dft", "energy_above_hull_meV_per_atom": 0, "magnetic_order": "none"}, "notes_on_the_results": {"notes": ["The polarisation is given as this route's and not as the crystal's, since the route breaks covalent bonds of B and O, and so doesn't show that a field could reverse the crystal.", "The shifts of the crystal's sites run from the reference to the crystal, and are measured from the mean of the O atoms. The largest shift in any direction is 0.67 Å, of O.", "The path has a hump, 46% of the way from the crystal to the reference. It may be far smaller or absent on a better path, and another route could be easier. Without the hump, the barrier would be the reference's own height.", "The path has a gap at every point that was calculated.", "Another reference, in space group Pmmn, lies 71.3 meV per atom above the crystal, so the polar well is at most that deep. Its unrelaxed path's barrier is 174 meV per atom. By that route the polarisation would be 105 μC/cm² along −c, since other atoms end in other places, and so more or less charge is carried across the crystal.", "Another reference, in space group Pmmm, lies 392 meV per atom above the crystal. Its unrelaxed path's barrier is 392 meV per atom. By that route the polarisation would be 105 μC/cm² along −c, since other atoms end in other places, and so more or less charge is carried across the crystal.", "Another reference, in space group I4/mmm, lies 530 meV per atom above the crystal. Its unrelaxed path's barrier is 530 meV per atom. By that route the polarisation would be 105 μC/cm² along −c, since other atoms end in other places, and so more or less charge is carried across the crystal.", "The search went on to far references, which take a large shear, or a shift of over 1.2 Å for some atom or 0.56 Å as a root mean square, but any that DFT was given couldn't be relaxed, or changed too far as it relaxed."]}, "run_times": {"this_property": ["r²SCAN relaxation, 15 runs (24 atoms): from 6 s (40 k-points, 2 steps) to 31 s (48 k-points, 17 steps) on 16 vCPUs (AMD EPYC), summing to 3.6 min.", "r²SCAN relaxation (24 atoms, 36 k-points, 2 steps): 13 s on 4 vCPUs (AMD EPYC).", "r²SCAN single point, 3 runs (24 atoms): from 9 s (168 k-points) to 17 s (160 k-points) on 16 vCPUs (AMD EPYC), summing to 35 s.", "r²SCAN single point, 3 runs: from 10 s (12 atoms, 245 k-points) to 21 s (24 atoms, 144 k-points) on 4 vCPUs (AMD EPYC), summing to 47 s.", "r²SCAN single point with band energies, 3 runs (24 atoms): from 10 s (40 k-points, bands at 80 k-points) to 14 s (48 k-points, bands at 79 k-points) on 16 vCPUs (AMD EPYC), summing to 36 s.", "r²SCAN single point with band energies, 5 runs: from 7 s (12 atoms, 75 k-points, bands at 3 k-points) to 17 s (24 atoms, 48 k-points, bands at 15 k-points) on 4 vCPUs (AMD EPYC), summing to 66 s.", "r²SCAN single point with Berry-phase polarisation, 33 runs (24 atoms, 108 k-points): 20 to 36 s each on 4 vCPUs (AMD EPYC), summing to 15 min.", "r²SCAN single point with Berry-phase polarisation, 13 runs (24 atoms, 108 k-points): 10 to 16 s each on 16 vCPUs (AMD EPYC), summing to 2.6 min.", "The learned potential PET-OMat, screening of polarisation-switching paths (24 atoms, 4 paths): 79 s on 4 vCPUs (AMD EPYC).", "Together these used 3.2 vCPU-hours."]}}